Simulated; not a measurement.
{"formula": "Rh2Ge3Se3", "space_group": "R-3", "property": "point defect", "of": {"defect": "I on Se's site", "site": ["Se", "18f", 0.0242, 0.1866, 0.3338]}, "method": {"name": "DD-RSH-CAM supercell at one k-point, with the atoms held where r²SCAN left them after a search in PBEsol, and corrected for its size", "program": "VASP 6.6.1, with our DFT code for the band gap and the permittivities, and pydefect 0.10.1 for the correction", "known_error": "Seventeen donors' levels were 0.19 eV from measured ones on average, but the six deeper than 0.1 eV were 0.4 off and the worst 1.7."}, "notes": ["Only the nearest neighbours are listed, so longer bonds may be left out.", "A shallow level's depth isn't the hybrid's own, since the model takes its mass and permittivity from the study in r²SCAN."], "caution": "Some of these results are doubtful; see the notes after them.", "values": {"host_band_gap_eV": 0.88, "stable_charges": [1, 0], "transition_levels": [{"charges": "+1/0", "above_valence_band_eV": 0.84, "below_conduction_band_eV": 0.04, "kind": "shallow donor"}]}, "structure": {"cell": {"a": 12.125, "c": 14.93}, "sites": [["Rh", "6c", 0, 0, 0.2469], ["Rh", "18f", 0.0011, 0.4973, 0.2491], ["Ge", "18f", 0.0106, 0.174, 0.8391], ["Ge", "18f", 0.0587, 0.6036, 0.106], ["Se", "18f", 0.0242, 0.1866, 0.3338], ["Se", "18f", 0.0509, 0.597, 0.5966]], "relaxed_in": "r²SCAN", "starting_structure": "a calculated one from the Materials Project"}, "ground_state": {"method": "r²SCAN", "program": "our DFT code", "energy_above_hull_meV_per_atom": 0, "magnetic_order": "none"}, "notes_on_the_results": {"notes": ["Charges from +1 to −1 were calculated, in a supercell of 64 atoms whose images lie 12.1 Å apart. There, at one mean-value k-point, away from Γ, VASP relaxed eleven defect structures with PBEsol, and then, with r²SCAN, the best at each charge that the defect held. A relaxation stops, often at its first step in the second functional, once it is predicted to gain under 4 meV more in the first or 8 meV in the second, and that gain is counted. One that runs out of steps may have up to 50 meV left. The size correction (after Kumagai and Oba) uses a static permittivity of 22. Of two sites it is on the one that is lowest at a charge of +1, by 0.01 eV in PBEsol. Its other charges were started only there, and on another site its levels may differ.", "VASP then ran DD-RSH-CAM on two of the defect's structures and on the perfect cell, with the atoms held. Those are the states that were stable in r²SCAN or might become so, and the hybrid hasn't tested any other charge. The valence-band top is the perfect cell's highest level, moved by r²SCAN's step from its k-point to the true top, and the gap of 0.9 eV is DD-RSH-CAM's by our DFT code. DD-RSH-CAM's share of exact exchange falls from 100% at short range to 6% at long range, which is the inverse of the crystal's electronic permittivity, and is half way between at 0.4 Å. Where a band edge is made of d levels whose shell isn't full, DD-RSH-CAM's gap can be far too wide: by 1 to 3 eV in the monoxides from MnO to NiO (Liu et al., 2020, J. Phys.: Condens. Matter 32, 015502). In our tests it is 0.7 eV too wide in TiO₂, whose shell is empty, and in LiCoO₂, whose cobalt has no moment, it is 6.5 eV where HSE06 gives 4.2.", "As the Fermi level rises through the gap, the defect's charge goes from +1 to 0. (+1/0) is shallow: no deeper state of its electron was found, and a hydrogen-like model with a calculated band mass of 1.3 free-electron masses binds it by roughly 0.038 eV. No negative state was found to be stable in the gap.", "Counting from the valence-band top, the study from r²SCAN's energies, in HSE06's gap of 1.0 eV, has (+1/0) shallow, about 0.038 eV from the conduction-band bottom by a hydrogen-like model.", "At a charge of +1, it has 2 Rh at 2.58 to 2.63 Å and 2 Ge at 2.72 to 2.95 Å, where Se had 2 Rh at 2.50 to 2.55 Å and 2 Ge at 2.52 to 2.68 Å.", "In DD-RSH-CAM some of the charge is in a band at a charge of 0, so that state is left out.", "This method can miss carriers that trap themselves on low-spin Co in its oxides, so it may miss one on Rh here, and a shallow level may in truth be deep. At a charge of −1 the extra electrons spread widely from each of the search's usual starting structures that settled in PBEsol, whose conduction band lies too low. So four distorted starting structures were relaxed again at a k-point where that band lies 0.09 eV higher. None gave a settled structure with those electrons localised in the gap. A DX centre isn't ruled out.", "These further numbers aren't settled. A state at a charge of 0 isn't counted, since some of the charge is in a band. If it is counted, then by DD-RSH-CAM's own states, at +1 and 0, (+1/0) lies 0.15 eV below the conduction-band bottom. The energy of so spread an electron depends on the cell. At its one k-point, the perfect crystal's lowest empty level lies 0.12 eV above the conduction-band bottom, and the electron gains up to 0.11 eV by exchange with itself.", "The remaining notes are on the crystal's structure and ground state.", "At its size, the gap in r²SCAN is typically 20 to 40% too narrow, by our tests, and can be under half the real one."]}, "run_times": {"this_property": ["Our DFT code, r²SCAN DFPT permittivity and Born charges with their ground state (32 atoms, 54 k-points, further k-points of its own for the field's response): 4.1 min on 16 vCPUs (AMD EPYC).", "Our DFT code, RPA@r²SCAN dielectric matrix at one q-point with its ground state (32 atoms, 1 k-point, 2,643 empty bands, 100 eV screening cutoff): 2.4 min on 16 vCPUs (AMD EPYC).", "Our DFT code, DD-RSH-CAM single point, 2 runs (32 atoms, 32 k-points): 6.4 to 7.0 min each on 32 vCPUs (AMD EPYC).", "Our DFT code, DD-RSH-CAM's screened stand-in single point with band energies (32 atoms, 32 k-points, bands at 1 k-point): 7.0 min on 32 vCPUs (AMD EPYC).", "Our DFT code, r²SCAN single point (32 atoms, 3×3×3 k-mesh): 26 s on 4 vCPUs (AMD EPYC).", "Our DFT code, HSE06 single point with band energies (32 atoms, 32 k-points, bands at 1 k-point): 5.1 min on 32 vCPUs (AMD EPYC).", "Our DFT code, HSE06 single point (32 atoms, 32 k-points): 3.8 min on 32 vCPUs (AMD EPYC).", "Our DFT code, r²SCAN single point with band energies (32 atoms, 32 k-points, bands at 4 k-points): 14 s on 16 vCPUs (AMD EPYC).", "Our DFT code, r²SCAN DFPT Γ-point phonons, permittivity and Born charges with their ground state (32 atoms, 54 k-points, further k-points of its own for the field's response): 10 min on 16 vCPUs (AMD EPYC).", "pydefect, finite-size charge corrections, 11 runs: 2 to 4 s each on 4 vCPUs (AMD EPYC), summing to 25 s.", "Its runs, timed or not, include those on the perfect crystal, and the semilocal search for the defect's structures."]}}